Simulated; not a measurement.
{"material": "amorphous SiO₂/largely crystalline HfO₂ with an oxide layer of 50% Y and 50% Zr", "family": "dipole layers between amorphous silica and largely crystalline hafnia", "design": {"dopant": "Y", "codopant": "Zr", "share": 50}, "added_cations_1e14_per_cm2": {"Y": 3.63, "Zr": 3.63}, "method": "Learned potentials made this structure. NEP89 quenched the two films, and PET-MAD relaxed them, and then, with every mass set to 25 u, melted the middle of the stack at 5000 K, held it at 3200 K for 4.5 ps, cooled it to 1400 K in 9 ps and then to 100 K, and relaxed it. r²SCAN at 500 eV (PAW, Γ point, dipole correction) then relaxed it for up to 12 steps, towards 0.12 eV/Å. Atoms tagged 0 stayed where the potentials put them, and those tagged 2 moved as one body. The undoped stacks' and crystalline oxides' values were calculated beforehand in the DFT code, with the same PAW files. A threshold shift is the vacuum step of a blank, which is the same stack with a layer of HfO₂, less this stack's.", "check_against_measurements": "This method missed its check: for six elements, differences between mean shifts were 0.32 V off, where 0.25 was allowed and predicting no change gives 0.44. That supports a large change's direction, and not its size. The other quantities are unchecked. Measured with Y alone, in other stacks: −0.14 V for 0.1 nm of its oxide, and −0.22 V for 0.7 nm (Zheng et al., IEEE Transactions on Electron Devices, 2022). No measured shift was compared for Zr.", "limits": "There is no silicon channel, gate metal or fixed charge, and the layer was put at the interface by hand. The potentials have no explicit long-range electrostatics. PET-MAD's energies favour large dipoles more than r²SCAN's do, so it probably exaggerates differences between layers. The slab's free faces can set its gap. The melt's height is fixed by an assumed volume for each oxide, which the added thickness mostly repeats.", "note": "This is one small glass. Its step scatters from glass to glass by 0.6 to 1.2 V, depending on the layer, so only the mean of many is a prediction. A state's shares are as the DFT code divides it among the atoms, and another division would give other shares.", "zero_of_the_shifts": "The blank only adds HfO₂ to HfO₂, which should shift nothing, yet its vacuum step lies 0.26 ± 0.05 V from that of the stack with no layer, for an unknown cause. So the zero of these shifts is unsure by about that much, and those from the blank were mostly more negative than the measured ones.", "threshold_shift_of_all_cells_V": {"mean": -0.286, "standard_error": 0.068, "cells": 128, "mean_from_the_stack_with_no_layer": -0.021}, "r2SCAN": {"vacuum_step_hafnia_less_silica_eV": -0.096, "slab_gap_eV": 2.705, "highest_filled_state_shares": {"O": 0.95, "Si": 0.0, "Hf": 0.03, "Y": 0.01, "Zr": 0.01}, "lowest_empty_state_shares": {"O": 0.46, "Si": 0.53, "Hf": 0.0, "Y": 0.02, "Zr": 0.0}, "threshold_shift_V": -1.299, "largest_force_left_eV_per_angstrom": 0.09, "dopants": {"Y": {"effective_coordination_number": 5.11, "oxygen_bond_angstrom": 2.268, "share_of_its_oxygens_on_Si": 0.47, "share_of_its_oxygens_on_Hf": 0.41}, "Zr": {"effective_coordination_number": 5.94, "oxygen_bond_angstrom": 2.116, "share_of_its_oxygens_on_Si": 0.3, "share_of_its_oxygens_on_Hf": 0.6}}, "Si_O_Si_bridges": 41, "oxygens_on_one_Si": 13, "O_O_bonds": 0}, "structure_from_the_learned_potentials": {"cell_angstrom": [10.5, 10.5, 29.0], "elements": "O O Si O Si O O O O O Si Si O O O O O O O Si O O Si O O O O O Si O O O O Si O Si O Si O O Si O O O Si O O O Si O Si Si Si Si Si O O O O O O O O O Si Si Si Si O Si O Si O O O Hf O O O O O O O Hf Hf O O O O O Hf Hf O O O O O O Hf Hf O O Hf O Hf O O Hf Hf O Hf Hf O O Hf O Hf O O Hf O O O O O O Hf O Hf O O Hf O O O Hf O Hf Hf O O Hf Hf O Y O O Zr O O Zr Zr O O O O Y O O O Y Y O Zr O O", "tags": "1110110010000111110001001100101010111010100110110100000000110000011111112122121211122221112122111121111112211221122212222121222211221112112221121111111111111111111111", "positions_angstrom": [[3.665, 0.101, 10.065], [9.212, 5.741, 10.945], [2.209, 0.43, 9.421], [2.556, 7.418, 8.652], [4.02, 10.017, 11.579], [6.048, 5.261, 14.836], [2.048, 0.667, 7.825], [3.734, 3.728, 5.892], [1.388, 9.601, 9.755], [0.396, 8.59, 7.608], [4.088, 7.032, 8.302], [5.14, 9.681, 6.773], [4.251, 5.845, 7.215], [3.647, 5.545, 13.392], [5.208, 0.406, 12.146], [1.276, 4.022, 14.357], [0.298, 7.395, 10.002], [7.743, 4.46, 12.592], [7.866, 5.01, 7.503], [4.957, 4.532, 6.576], [5.914, 10.472, 7.975], [8.12, 0.05, 9.371], [1.022, 4.642, 8.466], [4.654, 8.32, 7.512], [6.666, 1.931, 10.705], [6.402, 8.778, 10.061], [7.579, 8.41, 7.804], [7.849, 2.363, 8.242], [0.483, 2.696, 13.955], [9.134, 9.117, 5.731], [2.711, 10.201, 12.516], [1.551, 3.405, 7.554], [7.215, 4.429, 9.864], [1.189, 8.236, 8.956], [0.17, 0.272, 12.075], [10.353, 6.799, 11.467], [4.461, 8.415, 11.628], [7.139, 3.821, 8.322], [9.596, 7.781, 12.533], [9.204, 5.132, 5.36], [4.421, 5.227, 14.804], [6.347, 9.361, 5.698], [3.873, 10.435, 6.1], [1.388, 4.684, 9.943], [1.28, 10.419, 13.251], [7.524, 7.031, 5.617], [9.055, 10.092, 15.108], [1.451, 1.656, 10.167], [2.306, 0.413, 6.242], [4.268, 2.945, 11.744], [7.704, 5.474, 5.954], [7.001, 9.549, 8.798], [0.225, 5.644, 5.748], [2.143, 3.384, 6.012], [7.676, 8.526, 6.178], [5.615, 3.677, 7.793], [6.231, 4.824, 5.548], [2.024, 1.841, 5.508], [4.828, 6.665, 9.669], [9.325, 2.028, 10.472], [0.423, 7.21, 5.291], [0.58, 5.734, 7.341], [1.295, 9.807, 5.576], [1.266, 4.502, 5.183], [0.193, 8.676, 6.016], [5.608, 7.582, 10.777], [7.678, 5.279, 11.202], [7.927, 1.61, 9.749], [6.635, 6.544, 11.459], [0.193, 1.635, 11.202], [7.527, 7.834, 15.012], [5.568, 2.005, 11.987], [9.185, 6.846, 21.982], [9.459, 2.704, 14.547], [7.436, 9.599, 23.756], [5.688, 8.31, 23.376], [0.632, 3.073, 19.868], [2.19, 4.326, 21.793], [7.227, 3.004, 19.893], [3.939, 1.916, 23.815], [9.446, 4.796, 18.274], [9.061, 1.801, 18.701], [5.692, 5.67, 17.883], [9.192, 3.067, 23.381], [0.437, 0.482, 22.282], [5.693, 4.318, 21.796], [0.441, 1.916, 23.809], [3.827, 6.488, 15.711], [0.376, 0.396, 20.241], [2.7, 10.462, 19.111], [9.186, 8.311, 23.375], [9.259, 9.974, 19.391], [3.933, 9.6, 23.75], [7.437, 7.158, 23.803], [2.789, 1.389, 16.904], [4.285, 8.17, 19.589], [2.896, 2.833, 19.08], [8.688, 7.072, 17.404], [7.437, 5.727, 22.276], [3.764, 10.18, 17.176], [7.911, 8.26, 19.711], [2.69, 4.89, 17.585], [6.098, 9.042, 19.359], [2.215, 6.717, 19.116], [2.105, 8.659, 19.687], [3.934, 7.16, 23.802], [3.937, 4.355, 23.748], [2.075, 4.647, 19.638], [3.833, 6.778, 17.869], [0.433, 9.601, 23.747], [3.936, 5.729, 22.276], [9.207, 6.73, 19.277], [7.583, 5.571, 20.121], [7.441, 1.914, 23.817], [3.938, 0.482, 22.288], [0.439, 4.357, 23.744], [5.881, 4.508, 19.576], [5.691, 9.569, 21.798], [2.188, 6.848, 21.978], [5.692, 3.064, 23.383], [2.19, 1.596, 21.994], [7.986, 10.215, 17.722], [5.687, 6.842, 21.986], [0.064, 8.306, 19.504], [2.185, 9.572, 21.792], [9.19, 4.321, 21.793], [2.19, 3.068, 23.378], [5.69, 1.593, 22.001], [3.688, 3.136, 17.201], [0.247, 5.58, 20.24], [9.188, 1.597, 21.997], [7.439, 0.479, 22.289], [7.348, 0.249, 20.132], [1.185, 6.227, 12.251], [4.762, 10.134, 15.536], [2.186, 8.312, 23.372], [5.464, 3.03, 18.129], [6.983, 1.569, 18.426], [0.436, 5.731, 22.271], [7.442, 4.355, 23.751], [9.181, 9.572, 21.796], [9.227, 3.603, 19.796], [7.076, 6.462, 16.455], [0.438, 7.161, 23.798], [2.091, 7.062, 14.197], [4.054, 3.764, 15.351], [1.024, 9.053, 14.053], [9.496, 8.2, 14.488], [0.57, 2.832, 12.27], [7.483, 1.847, 16.383], [9.466, 1.128, 16.505], [7.461, 3.639, 14.353], [6.323, 2.328, 13.39], [0.369, 2.576, 16.936], [8.305, 4.922, 15.756], [5.391, 0.196, 18.332], [2.483, 4.249, 12.069], [5.924, 8.186, 17.412], [0.107, 10.467, 17.722], [1.175, 1.228, 14.241], [6.815, 9.789, 15.88], [10.383, 4.694, 16.262], [0.238, 6.753, 15.234], [1.282, 1.49, 18.679], [4.047, 5.25, 20.121], [2.781, 8.454, 17.368]]}, "structure_after_r2SCAN": {"cell_angstrom": [10.5, 10.5, 29.0], "elements": "O O Si O Si O O O O O Si Si O O O O O O O Si O O Si O O O O O Si O O O O Si O Si O Si O O Si O O O Si O O O Si O Si Si Si Si Si O O O O O O O O O Si Si Si Si O Si O Si O O O Hf O O O O O O O Hf Hf O O O O O Hf Hf O O O O O O Hf Hf O O Hf O Hf O O Hf Hf O Hf Hf O O Hf O Hf O O Hf O O O O O O Hf O Hf O O Hf O O O Hf O Hf Hf O O Hf Hf O Y O O Zr O O Zr Zr O O O O Y O O O Y Y O Zr O O", "tags": "1110110010000111110001001100101010111010100110110100000000110000011111112122121211122221112122111121111112211221122212222121222211221112112221121111111111111111111111", "positions_angstrom": [[3.728, 0.023, 9.974], [9.261, 5.707, 10.886], [2.262, 0.398, 9.4], [2.556, 7.418, 8.652], [4.062, 9.971, 11.506], [6.142, 5.295, 14.523], [2.048, 0.667, 7.825], [3.734, 3.728, 5.892], [1.408, 9.597, 9.749], [0.396, 8.59, 7.608], [4.088, 7.032, 8.302], [5.14, 9.681, 6.773], [4.251, 5.845, 7.215], [3.817, 5.701, 12.987], [5.242, 0.37, 12.05], [1.396, 4.032, 14.104], [0.262, 7.401, 9.95], [7.774, 4.305, 12.409], [7.866, 5.01, 7.503], [4.957, 4.532, 6.576], [5.914, 10.472, 7.975], [8.146, 0.031, 9.342], [1.022, 4.642, 8.466], [4.654, 8.32, 7.512], [6.703, 1.904, 10.649], [6.394, 8.775, 10.05], [7.579, 8.41, 7.804], [7.849, 2.363, 8.242], [0.566, 2.724, 13.739], [9.134, 9.117, 5.731], [2.708, 10.134, 12.372], [1.551, 3.405, 7.554], [7.202, 4.446, 9.82], [1.189, 8.236, 8.956], [0.175, 0.297, 11.924], [10.383, 6.776, 11.423], [4.484, 8.37, 11.617], [7.139, 3.821, 8.322], [9.643, 7.726, 12.511], [9.204, 5.132, 5.36], [4.528, 5.299, 14.394], [6.347, 9.361, 5.698], [3.873, 10.435, 6.1], [1.434, 4.679, 9.924], [1.28, 10.441, 13.086], [7.524, 7.031, 5.617], [9.056, 10.144, 14.726], [1.549, 1.664, 10.103], [2.306, 0.413, 6.242], [4.289, 2.896, 11.605], [7.704, 5.474, 5.954], [7.001, 9.549, 8.798], [0.225, 5.644, 5.748], [2.143, 3.384, 6.012], [7.676, 8.526, 6.178], [5.615, 3.677, 7.793], [6.231, 4.824, 5.548], [2.024, 1.841, 5.508], [4.854, 6.653, 9.647], [9.388, 2.05, 10.319], [0.423, 7.21, 5.291], [0.58, 5.734, 7.341], [1.295, 9.807, 5.576], [1.266, 4.502, 5.183], [0.193, 8.676, 6.016], [5.64, 7.546, 10.768], [7.726, 5.256, 11.144], [7.959, 1.593, 9.709], [6.696, 6.53, 11.422], [0.24, 1.662, 11.063], [7.499, 7.919, 14.541], [5.584, 1.979, 11.904], [9.161, 6.92, 21.407], [9.533, 2.69, 14.259], [7.411, 9.672, 23.18], [5.664, 8.384, 22.801], [0.618, 3.14, 19.322], [2.165, 4.4, 21.217], [7.224, 3.091, 19.357], [3.915, 1.99, 23.239], [9.322, 4.896, 17.723], [9.054, 1.864, 18.185], [5.732, 5.781, 17.391], [9.167, 3.141, 22.805], [0.412, 0.556, 21.706], [5.669, 4.392, 21.22], [0.417, 1.99, 23.234], [3.952, 6.535, 15.327], [0.377, 0.446, 19.681], [2.734, 10.52, 18.579], [9.162, 8.384, 22.799], [9.248, 10.057, 18.831], [3.908, 9.674, 23.175], [7.412, 7.232, 23.227], [2.827, 1.434, 16.365], [4.292, 8.262, 19.007], [2.91, 2.901, 18.572], [8.881, 7.29, 16.747], [7.413, 5.801, 21.701], [3.738, 10.202, 16.64], [7.916, 8.341, 19.1], [2.584, 4.929, 17.038], [6.109, 9.133, 18.789], [2.179, 6.781, 18.622], [2.063, 8.732, 19.132], [3.91, 7.234, 23.227], [3.913, 4.429, 23.173], [2.047, 4.697, 19.095], [3.835, 6.81, 17.439], [0.408, 9.675, 23.171], [3.911, 5.803, 21.701], [9.212, 6.819, 18.689], [7.571, 5.675, 19.56], [7.417, 1.988, 23.242], [3.913, 0.556, 21.713], [0.414, 4.431, 23.168], [5.884, 4.588, 19.029], [5.667, 9.642, 21.222], [2.164, 6.922, 21.403], [5.667, 3.138, 22.807], [2.166, 1.67, 21.419], [7.976, 10.376, 17.153], [5.662, 6.916, 21.41], [0.046, 8.381, 18.96], [2.16, 9.646, 21.217], [9.165, 4.395, 21.217], [2.166, 3.142, 22.803], [5.666, 1.667, 21.426], [3.644, 3.194, 16.671], [0.196, 5.637, 19.654], [9.164, 1.67, 21.421], [7.414, 0.553, 21.714], [7.309, 0.324, 19.564], [1.277, 6.271, 12.116], [4.663, 9.996, 14.97], [2.162, 8.386, 22.796], [5.432, 3.12, 17.587], [6.958, 1.675, 17.903], [0.412, 5.805, 21.695], [7.417, 4.428, 23.175], [9.157, 9.645, 21.22], [9.218, 3.683, 19.248], [7.135, 6.564, 15.956], [0.413, 7.235, 23.223], [2.302, 7.292, 13.901], [4.098, 3.822, 14.842], [1.012, 9.133, 13.948], [9.585, 8.18, 14.466], [0.61, 2.877, 12.082], [7.508, 2.104, 15.913], [9.475, 1.208, 16.044], [7.518, 3.592, 14.235], [6.318, 2.274, 13.307], [0.452, 2.636, 16.507], [8.486, 5.126, 15.229], [5.415, 0.262, 17.683], [2.563, 4.272, 11.945], [6.048, 8.269, 16.893], [0.128, 10.514, 17.198], [1.266, 1.274, 14.026], [6.76, 9.85, 15.317], [10.561, 4.84, 15.87], [0.547, 6.8, 14.989], [1.309, 1.552, 18.158], [4.036, 5.353, 19.505], [2.766, 8.463, 16.836]]}, "run_times": ["melt and quench of 2 cells with the learned potential PET-MAD, 64 runs (166 atoms): 2,063 to 6,118 s each on 4 vCPUs (AMD EPYC, Intel Xeon).", "r²SCAN relaxation, 128 runs (166 atoms): 125 to 1,102 s each on 16 vCPUs (AMD EPYC, Intel Xeon).", "HSE06 single point, 4 runs (166 atoms): 423 to 1,475 s each on 16 vCPUs (AMD EPYC, Intel Xeon)."]}